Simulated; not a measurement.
{"material": "amorphous SiO₂/largely crystalline HfO₂ with an oxide layer of 75% P and 25% Po", "family": "dipole layers between amorphous silica and largely crystalline hafnia", "design": {"dopant": "P", "codopant": "Po", "share": 25}, "added_cations_1e14_per_cm2": {"P": 5.44, "Po": 1.81}, "method": "Learned potentials made this structure. NEP89 quenched the two films, and PET-MAD relaxed them, and then, with every mass set to 25 u, melted the middle of the stack at 5000 K, held it at 3200 K for 4.5 ps, cooled it to 1400 K in 9 ps and then to 100 K, and relaxed it. r²SCAN at 500 eV (PAW, Γ point, dipole correction) then relaxed it for up to 12 steps, towards 0.12 eV/Å. Atoms tagged 0 stayed where the potentials put them, and those tagged 2 moved as one body. The undoped stacks' and crystalline oxides' values were calculated beforehand in the DFT code, with the same PAW files. A threshold shift is the vacuum step of a blank, which is the same stack with a layer of HfO₂, less this stack's. In trials with P alone, no chain of bonds joined the silica to the hafnia in 3 of 16 cells. The shift of such a cell is that of two separate faces with the oxide between them, and not of a bonded gate stack.", "check_against_measurements": "This method missed its check: for six elements, differences between mean shifts were 0.32 V off, where 0.25 was allowed and predicting no change gives 0.44. That supports a large change's direction, and not its size. The other quantities are unchecked. No measured shift was compared for P. No measured shift was compared for Po.", "limits": "There is no silicon channel, gate metal or fixed charge, and the layer was put at the interface by hand. The potentials have no explicit long-range electrostatics. PET-MAD's energies favour large dipoles more than r²SCAN's do, so it probably exaggerates differences between layers. The slab's free faces can set its gap. The melt's height is fixed by an assumed volume for each oxide, which the added thickness mostly repeats.", "note": "This is one small glass. Its step scatters from glass to glass by 0.6 to 1.2 V, depending on the layer, so only the mean of many is a prediction. A state's shares are as the DFT code divides it among the atoms, and another division would give other shares.", "zero_of_the_shifts": "The blank only adds HfO₂ to HfO₂, which should shift nothing, yet its vacuum step lies 0.26 ± 0.05 V from that of the stack with no layer, for an unknown cause. So the zero of these shifts is unsure by about that much, and those from the blank were mostly more negative than the measured ones.", "threshold_shift_of_all_cells_V": {"mean": -1.216, "standard_error": 0.086, "cells": 121, "mean_from_the_stack_with_no_layer": -0.967}, "r2SCAN": {"vacuum_step_hafnia_less_silica_eV": -0.199, "slab_gap_eV": 3.479, "highest_filled_state_shares": {"O": 0.95, "Si": 0.0, "Hf": 0.05, "Po": 0.0, "P": 0.0}, "lowest_empty_state_shares": {"O": 0.47, "Si": 0.03, "Hf": 0.04, "Po": 0.44, "P": 0.02}, "threshold_shift_V": -1.218, "largest_force_left_eV_per_angstrom": 0.232, "dopants": {"P": {"effective_coordination_number": 3.96, "oxygen_bond_angstrom": 1.536, "share_of_its_oxygens_on_Si": 0.17, "share_of_its_oxygens_on_Hf": 0.67}, "Po": {"effective_coordination_number": 3.62, "oxygen_bond_angstrom": 2.082, "share_of_its_oxygens_on_Si": 0.33, "share_of_its_oxygens_on_Hf": 0.33}}, "Si_O_Si_bridges": 44, "oxygens_on_one_Si": 8, "O_O_bonds": 0}, "structure_from_the_learned_potentials": {"cell_angstrom": [10.5, 10.5, 31.0], "elements": "O O O O O O Si O O O O O Si Si O O Si O O Si O O Si Si O O O Si O Si Si O O O O O Si O O O Si O O Si Si Si O Si Si Si Si Si O O Si Si O O O O O Si O O Si O O O O O O O Hf O Hf Hf O Hf Hf Hf O Hf O O O O O O O Hf Hf O Hf Hf O O O O Hf O O O Hf O O O O Hf O O O O O Hf O O O Hf Hf Hf O Hf O O O Hf Hf O O O O O O O O O O Hf Hf O O O Hf O Po O P O O O P O O O O O O O P O O O O O O O Po P O P P", "tags": "110111010000111101000011111101010110011010100010111110011111100110000001211121212222122121212111212211212112111221112111122221221122122221211122111111111111111111111111111", "positions_angstrom": [[8.596, 0.589, 11.462], [2.259, 9.702, 9.978], [5.738, 10.232, 6.564], [6.103, 10.035, 19.248], [4.985, 7.068, 13.391], [4.094, 0.799, 11.052], [6.43, 6.566, 7.793], [2.564, 6.036, 13.084], [1.25, 0.537, 7.678], [0.655, 1.933, 5.557], [3.642, 8.702, 7.003], [6.142, 5.999, 9.314], [9.061, 3.476, 13.369], [5.09, 6.742, 10.272], [10.06, 1.344, 9.347], [5.147, 9.769, 12.792], [0.728, 7.141, 8.194], [2.221, 1.838, 9.727], [9.621, 7.134, 5.647], [8.644, 1.46, 8.532], [10.139, 5.967, 7.951], [3.02, 0.403, 5.885], [5.807, 8.295, 12.674], [1.034, 1.741, 13.446], [9.486, 9.759, 13.523], [6.357, 1.687, 11.8], [2.447, 8.041, 14.819], [4.139, 5.774, 12.861], [0.461, 9.756, 5.452], [9.863, 10.319, 12.058], [0.999, 1.764, 8.714], [4.455, 5.653, 11.278], [2.16, 6.698, 7.541], [1.048, 7.36, 9.771], [8.646, 3.188, 11.835], [4.944, 6.432, 7.078], [1.363, 0.512, 6.061], [7.715, 2.297, 9.581], [0.719, 0.723, 12.253], [7.773, 0.113, 8.306], [3.18, 0.513, 9.792], [8.379, 9.39, 6.135], [1.692, 0.95, 14.751], [7.14, 9.61, 7.192], [4.124, 10.233, 6.942], [3.674, 7.267, 7.713], [10.145, 2.396, 13.899], [10.28, 2.947, 6.542], [1.82, 7.417, 13.448], [8.045, 9.509, 14.253], [1.284, 8.65, 10.708], [7.809, 1.966, 11.165], [3.197, 2.824, 15.433], [0.056, 8.493, 7.598], [9.87, 8.713, 6.145], [5.098, 0.804, 12.294], [2.164, 2.831, 13.027], [1.962, 8.365, 12.164], [9.123, 6.17, 15.441], [7.269, 8.416, 13.311], [4.406, 4.298, 13.491], [9.252, 5.818, 6.595], [8.962, 2.128, 7.08], [5.836, 7.913, 11.099], [3.575, 2.973, 13.819], [9.746, 4.379, 5.951], [3.961, 7.389, 9.309], [6.796, 8.162, 7.856], [7.65, 5.815, 7.0], [4.055, 0.388, 8.436], [0.745, 3.134, 7.858], [10.292, 9.197, 10.993], [5.017, 6.782, 24.018], [8.589, 1.904, 16.23], [4.317, 10.062, 18.044], [5.296, 5.993, 20.133], [5.017, 2.898, 25.491], [6.855, 8.566, 21.374], [3.267, 4.194, 25.121], [1.546, 0.331, 20.124], [1.517, 2.898, 25.494], [6.768, 9.445, 25.119], [10.267, 0.415, 23.733], [6.767, 2.944, 23.537], [8.283, 0.694, 18.528], [5.02, 8.15, 25.489], [5.017, 0.09, 25.543], [2.949, 1.7, 19.756], [3.265, 2.943, 23.536], [8.264, 7.277, 16.872], [3.267, 9.444, 25.119], [8.586, 9.623, 21.286], [6.765, 4.194, 25.121], [10.293, 2.856, 21.386], [5.099, 9.54, 21.644], [1.456, 1.615, 21.875], [3.267, 0.416, 23.729], [4.97, 2.022, 21.904], [8.515, 6.78, 24.019], [10.271, 8.194, 23.533], [1.592, 9.543, 21.659], [8.511, 2.028, 21.892], [10.268, 9.442, 25.12], [0.016, 1.709, 19.73], [3.268, 5.667, 23.732], [1.383, 6.934, 21.849], [3.702, 4.562, 20.532], [1.517, 6.78, 24.017], [4.493, 1.67, 13.539], [9.373, 4.346, 20.303], [6.504, 4.627, 20.871], [8.518, 8.149, 25.49], [8.517, 0.091, 25.548], [6.722, 2.823, 21.385], [4.027, 8.445, 17.06], [8.918, 8.662, 18.238], [10.268, 2.942, 23.539], [9.867, 1.738, 17.727], [10.08, 8.396, 21.519], [3.174, 2.827, 21.343], [7.213, 0.408, 14.265], [5.018, 1.531, 24.018], [3.268, 8.193, 23.534], [1.517, 5.34, 25.544], [5.017, 5.34, 25.546], [1.997, 5.721, 20.435], [1.517, 1.53, 24.021], [8.518, 2.899, 25.494], [3.151, 9.659, 19.544], [8.716, 5.923, 18.401], [8.514, 5.34, 25.547], [6.766, 5.666, 23.731], [6.554, 7.456, 19.791], [6.771, 8.195, 23.533], [1.517, 8.148, 25.488], [6.77, 0.418, 23.731], [1.518, 0.089, 25.546], [3.459, 8.539, 21.423], [10.266, 4.194, 25.123], [0.38, 10.357, 17.86], [8.584, 7.123, 21.898], [0.471, 7.936, 17.12], [8.519, 1.531, 24.022], [10.265, 5.666, 23.733], [2.621, 7.013, 16.577], [8.23, 8.865, 15.695], [6.796, 0.798, 18.697], [4.197, 5.802, 15.793], [0.473, 8.708, 19.596], [0.225, 7.122, 13.721], [10.343, 5.874, 14.594], [9.739, 3.728, 17.934], [0.622, 5.55, 18.977], [4.993, 6.973, 21.933], [1.045, 5.458, 15.402], [5.968, 0.912, 17.364], [9.889, 4.883, 13.479], [1.414, 4.086, 21.445], [10.416, 8.905, 18.16], [7.703, 3.524, 14.199], [6.428, 6.638, 16.584], [3.203, 0.685, 16.749], [6.505, 2.037, 19.538], [3.394, 7.085, 19.938], [1.208, 2.22, 16.847], [6.031, 4.148, 16.364], [6.8, 2.122, 15.413], [9.704, 4.899, 18.902], [4.873, 5.495, 18.155], [5.422, 5.464, 16.73], [2.317, 1.655, 16.012]]}, "structure_after_r2SCAN": {"cell_angstrom": [10.5, 10.5, 31.0], "elements": "O O O O O O Si O O O O O Si Si O O Si O O Si O O Si Si O O O Si O Si Si O O O O O Si O O O Si O O Si Si Si O Si Si Si Si Si O O Si Si O O O O O Si O O Si O O O O O O O Hf O Hf Hf O Hf Hf Hf O Hf O O O O O O O Hf Hf O Hf Hf O O O O Hf O O O Hf O O O O Hf O O O O O Hf O O O Hf Hf Hf O Hf O O O Hf Hf O O O O O O O O O O Hf Hf O O O Hf O Po O P O O O P O O O O O O O P O O O O O O O Po P O P P", "tags": "110111010000111101000011111101010110011010100010111110011111100110000001211121212222122121212111212211212112111221112111122221221122122221211122111111111111111111111111111", "positions_angstrom": [[8.614, 0.647, 11.491], [2.247, 9.72, 9.995], [5.738, 10.232, 6.564], [5.95, 10.19, 19.464], [5.003, 7.091, 13.43], [4.071, 0.823, 11.078], [6.43, 6.566, 7.793], [2.576, 6.066, 13.144], [1.25, 0.537, 7.678], [0.655, 1.933, 5.557], [3.642, 8.702, 7.003], [6.142, 5.999, 9.314], [8.973, 3.545, 13.448], [5.089, 6.744, 10.287], [10.063, 1.334, 9.338], [5.084, 9.796, 12.825], [0.728, 7.141, 8.194], [2.226, 1.846, 9.714], [9.621, 7.134, 5.647], [8.644, 1.46, 8.532], [10.139, 5.967, 7.951], [3.02, 0.403, 5.885], [5.78, 8.337, 12.692], [0.984, 1.808, 13.524], [9.436, 9.864, 13.601], [6.324, 1.686, 11.807], [2.421, 8.063, 14.885], [4.147, 5.795, 12.914], [0.461, 9.756, 5.452], [9.858, 10.368, 12.127], [0.999, 1.764, 8.714], [4.469, 5.668, 11.325], [2.16, 6.698, 7.541], [1.026, 7.397, 9.774], [8.526, 3.247, 11.921], [4.944, 6.432, 7.078], [1.363, 0.512, 6.061], [7.736, 2.307, 9.599], [0.705, 0.782, 12.329], [7.773, 0.113, 8.306], [3.182, 0.521, 9.802], [8.379, 9.39, 6.135], [1.598, 1.001, 14.843], [7.14, 9.61, 7.192], [4.124, 10.233, 6.942], [3.674, 7.267, 7.713], [10.097, 2.487, 13.938], [10.28, 2.947, 6.542], [1.83, 7.452, 13.494], [7.965, 9.629, 14.279], [1.281, 8.668, 10.744], [7.781, 1.995, 11.196], [3.116, 2.838, 15.536], [0.056, 8.493, 7.598], [9.87, 8.713, 6.145], [5.056, 0.84, 12.34], [2.133, 2.884, 13.121], [1.997, 8.369, 12.181], [9.056, 6.398, 15.43], [7.249, 8.526, 13.295], [4.382, 4.333, 13.599], [9.252, 5.818, 6.595], [8.962, 2.128, 7.08], [5.804, 7.934, 11.117], [3.538, 3.006, 13.924], [9.746, 4.379, 5.951], [3.961, 7.389, 9.309], [6.796, 8.162, 7.856], [7.65, 5.815, 7.0], [4.055, 0.388, 8.436], [0.745, 3.134, 7.858], [10.303, 9.225, 11.087], [4.722, 7.106, 24.282], [8.591, 1.778, 16.334], [4.201, 10.141, 18.244], [4.991, 6.245, 20.364], [4.721, 3.222, 25.756], [6.606, 8.806, 21.603], [2.972, 4.518, 25.386], [1.409, 0.755, 20.346], [1.222, 3.222, 25.758], [6.473, 9.769, 25.383], [9.972, 0.739, 23.997], [6.472, 3.268, 23.801], [8.092, 0.909, 18.769], [4.724, 8.474, 25.753], [4.722, 0.414, 25.808], [2.754, 2.142, 20.044], [2.97, 3.267, 23.801], [8.177, 7.423, 16.918], [2.972, 9.768, 25.383], [8.346, 9.849, 21.386], [6.47, 4.518, 25.386], [10.029, 3.177, 21.62], [4.826, 9.792, 21.844], [1.19, 1.959, 22.126], [2.972, 0.74, 23.994], [4.656, 2.344, 22.173], [8.22, 7.104, 24.284], [9.975, 8.518, 23.797], [1.254, 9.811, 21.706], [8.248, 2.352, 22.136], [9.972, 9.766, 25.384], [-0.165, 2.046, 19.926], [2.973, 5.991, 23.996], [1.161, 7.244, 22.138], [3.328, 4.954, 20.747], [1.222, 7.104, 24.281], [4.459, 1.715, 13.59], [9.182, 4.564, 20.33], [6.166, 4.854, 21.116], [8.222, 8.473, 25.754], [8.222, 0.415, 25.812], [6.419, 3.066, 21.651], [3.885, 8.499, 17.28], [8.812, 8.8, 18.295], [9.973, 3.266, 23.804], [9.747, 1.768, 17.965], [9.824, 8.637, 21.759], [2.88, 3.25, 21.643], [7.124, 0.528, 14.289], [4.723, 1.855, 24.283], [2.973, 8.517, 23.799], [1.222, 5.664, 25.809], [4.722, 5.664, 25.81], [1.628, 6.091, 20.6], [1.222, 1.854, 24.285], [8.223, 3.223, 25.758], [2.975, 10.017, 19.706], [8.754, 6.066, 18.343], [8.218, 5.664, 25.812], [6.47, 5.99, 23.996], [6.301, 7.664, 20.043], [6.476, 8.519, 23.798], [1.222, 8.472, 25.752], [6.474, 0.742, 23.995], [1.223, 0.413, 25.811], [3.186, 8.796, 21.664], [9.971, 4.518, 25.387], [0.271, 10.338, 18.623], [8.287, 7.413, 22.177], [0.508, 8.166, 17.312], [8.224, 1.855, 24.286], [9.97, 5.99, 23.998], [2.558, 7.087, 16.672], [8.068, 9.015, 15.741], [6.6, 0.992, 18.945], [4.139, 5.87, 15.968], [0.137, 8.117, 19.837], [0.225, 7.172, 13.702], [10.262, 5.979, 14.618], [9.466, 3.738, 17.985], [0.604, 5.408, 18.944], [4.678, 7.24, 22.166], [0.925, 5.517, 15.443], [5.811, 1.101, 17.59], [9.745, 4.982, 13.531], [1.084, 4.468, 21.694], [10.324, 8.832, 18.505], [7.668, 3.556, 14.362], [6.355, 6.708, 16.748], [3.132, 0.692, 16.831], [6.28, 2.19, 19.818], [3.101, 7.404, 20.116], [1.11, 2.141, 17.006], [5.942, 4.204, 16.607], [6.813, 2.146, 15.581], [9.618, 4.956, 18.906], [4.767, 5.649, 18.356], [5.343, 5.539, 16.942], [2.231, 1.666, 16.121]]}, "run_times": ["melt and quench of 2 cells with the learned potential PET-MAD, 64 runs (171 atoms): 2,550 to 6,141 s each on 4 vCPUs (AMD EPYC, Intel Xeon).", "r²SCAN relaxation, 126 runs (171 atoms): 370 to 3,231 s each on 16 vCPUs (AMD EPYC, Intel Xeon).", "HSE06 single point, 4 runs (171 atoms): 713 to 1,000 s each on 16 vCPUs (AMD EPYC)."]}